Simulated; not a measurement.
{"formula": "AuIn", "space_group": "P6_3/mmc", "property": "orbital make-up of the electronic states", "method": {"name": "r²SCAN, with Löwdin's projections of the states", "program": "our DFT code", "known_error": "In our tests on 61 crystals, our DFT code and VASP agreed within 0.05 eV on a centre and 1 point on a share nine times in ten, but another choice of orbitals often changes a share by 10 to 60% of itself, and typically moves a centre by 0.1 eV, or by 0.3 for an early metal's d and 0.7 for a metal's p."}, "notes": ["Our DFT code projects the states on free atoms' orbitals, made orthogonal by Löwdin's method, and our own script averages over energy, so counts and shares are approximate.", "A shell's centre is the mean energy of the middle 80% of its filled states, over all its element's atoms, and its marks are the means around their 10% and 90% points. Its count includes its share of the bonds, so a formally empty shell has one too.", "Energies are from the Fermi level, and states are counted down to −12 eV, or −17 for In 5s and In 5p. A shell may have gaps between its marks, so its centre is a mean and needn't be a level. Weight in a distant band can pull a mark far out, and the centre too.", "Densities of states are of both spins, and are converged to about 5%, except beside narrow peaks and in dips. Those at the Fermi level are averaged over about 0.1 eV, so beside a steep edge they take in its tail.", "The rest of the states lies in shells that aren't named, such as most elements' outer s, or in no orbital, as between the atoms. Most metals' empty p shells aren't projected on, so their neighbours' counts and shares take in part of that weight.", "These states are calculated without spin–orbit coupling, which would split Au 5d and In 5p."], "structure": {"cell": {"a": 4.28, "c": 5.634}, "sites": [["Au", "2a", 0, 0, 0], ["In", "2c", "1/3", "2/3", 0.25]], "relaxed_in": "r²SCAN", "starting_structure": "a calculated one, made by putting other elements into a structure from the Materials Project or the Crystallography Open Database and relaxing it with the learned potential PET-OMat"}, "values": {"filled_shells": {"Au 5d": {"electrons_per_atom": 9.6, "centre_eV": -4.99, "lower_mark_eV": -6.4, "upper_mark_eV": -3.7}, "In 5s": {"electrons_per_atom": 1.4, "centre_eV": -5.33, "lower_mark_eV": -8.4, "upper_mark_eV": -1.2}, "In 5p": {"electrons_per_atom": 2.0, "centre_eV": -3.43, "lower_mark_eV": -7.3, "upper_mark_eV": -0.4}}, "states_at_the_fermi_level_per_eV_per_atom": 0.41, "mean_states_per_eV_per_atom_in_ranges_from_the_fermi_level": {"−1.5 to 0 eV": 0.36, "−0.3 to 0 eV": 0.44, "0 to 0.3 eV": 0.39, "0 to 1.5 eV": 0.31}, "shares_at_the_fermi_level_percent": {"In 5p": 64, "In 5s": 13, "Au 5d": 12, "the rest": 11}, "states_at_the_fermi_level_per_eV_per_atom_of_its_element": {"Au 5d": 0.099, "In 5s": 0.11, "In 5p": 0.52}}, "ground_state": {"method": "r²SCAN", "program": "our DFT code", "energy_above_hull_meV_per_atom": 0, "magnetic_order": "none"}, "notes_on_the_results": {"notes": ["Within 1.5 eV of the Fermi level the density of states, per eV and atom and averaged over about 0.1 eV, is highest (0.49) at −0.50 eV. Within 1.5 eV of the Fermi level it is lowest (0.24) at −1.45 eV."]}, "run_times": {"this_property": ["Our DFT code, r²SCAN single point with density of states (4 atoms, 700 k-points, 3,888-point k-mesh for the density of states): 41 s on 4 vCPUs (Intel Xeon)."]}}